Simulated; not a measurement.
{"property": "adsorption energy", "adsorbate": "SiH2Cl2", "adsorbate_name": "dichlorosilane", "adsorbate_formula": "H2Cl2Si", "surface": "bare Cu(100)", "series": ["Adsorption of the chlorosilanes on bare Cu(100), changing the number of Cl", "Adsorption of SiH2Cl2 on bare Cu, changing the face"], "definition": "The energy of the slab with one adsorbate, less those of the relaxed clean slab and the free adsorbate, so that a negative one means binding. It has no zero-point, thermal or spin–orbit term.", "method": "Plane-wave PAW DFT, with a dipole correction and Gaussian smearing of 0.2 eV, extrapolated to none. r²SCAN+rVV10 relaxed the slabs at a cutoff of 570 eV with a shifted 2×2 mesh, and their energies are single points with a shifted 4×4 mesh. rev-vdW-DF2 and vdW-DF2 each relaxed the lowest structure and its references again, with no search of its own (so a looser form may be lower in it) and with the slab scaled to its own lattice, at 510 eV (570 for vdW-DF2). The free adsorbate is in a box, at Γ with 0.01 eV of smearing. The DFT code's cutoffs are the middle of a smooth edge, and its single points have its search for lower electronic states. The slab's runs have no spin.", "slab": "The slab was cut from the bulk crystal, with 4 atomic layers. The lowest 2 are held at the bulk's places. Its cell has 64 Cu, and one adsorbate on one side, which is 0.99 per nm².", "search": "The learned potential PET-MAD with D3 and another learned potential proposed poses from 208 starts and 48 further moves. DFT took a few steps in 10 trials, and went on to relax 3. The search was for the whole molecule, and didn't look for its reactions, whose products may lie much lower. Starts were put in contact, so a barrier may lie between the gas and a structure here.", "known_errors": "Against 16 measured energies of NH₃ and small organic molecules on Cu, Ag, Au and Pt, r²SCAN+rVV10 failed our check. It missed them by 0.22 eV on average (31% of their mean), always binding too strongly, and changes between like cases by 0.22 eV (42%). The other methods' errors in the energies were 11% in rev-vdW-DF2, 34% in vdW-DF2 and 55% in RPBE (4 cases). None of those adsorbates had Cl or Si. Against the RPA on its own structures, on Cu, Ru, Mo and TiN, r²SCAN+rVV10 bound molecules more strongly by 0.42 eV on average (44%, in 38 cases), and atoms and radicals by 0.45 eV (12%, in 17). rev-vdW-DF2 did so by 21% and 13%. In 70 random cases, two searches that were at least as thorough as this one differed by over 0.05 eV in five (by up to 1.2 eV, or about 50%), and in a sixth only one of them found a minimum with the molecule whole. So a lower structure is missed in a few per cent or more. In 25 cases, 1.3 to 2 times the area moved the energy by 0.02 eV on average (1%), and 0.19 at most. On ten metallic faces two more held layers moved CO's and O's energies by 0.06 eV on average (2%), and by 0.13 at most.", "adsorption_energy_eV": {"r²SCAN+rVV10": -1.02, "rev-vdW-DF2": -0.59, "vdW-DF2": -0.29}, "agreement": "The 3 functionals agree on the sign. They span 0.73 eV, or 72% of r²SCAN+rVV10's value.", "lower_product_from_another_start": {"about": "So in r²SCAN+rVV10 the whole adsorbate is at best metastable. The barrier to this wasn't calculated and may be high, and other products may lie lower.", "binding": "It is split into ClH2Si (bonded to the surface's Cu) and Cl (bonded to the surface's Cu). Within the adsorbate 1 Si–Cl bond opened.", "energy_from_the_same_zero_eV": {"r²SCAN+rVV10": -1.81, "rev-vdW-DF2": -1.27, "vdW-DF2": -0.47}}, "log10_of_the_desorption_rate_per_s": {"about": "Only an estimate, which takes the binding energy for the barrier. Its prefactor of 1e16 per second is assumed, and could be off by two or three powers of ten. Each 0.1 eV of error in the energy is about another, and r²SCAN+rVV10 mostly binds too strongly, so the true rate is probably higher, and may lie outside the range. A reaction may come first.", "150 °C": {"r²SCAN+rVV10": 4, "range_over_the_functionals": [4, 13]}, "300 °C": {"r²SCAN+rVV10": 7, "range_over_the_functionals": [7, 13]}}, "in_r²SCAN+rVV10": {"geometry": {"about": "A bond here is a distance within 0.4 Å of the sum of two covalent radii, or 0.3 Å with H.", "binding": "Its Si is bonded to 4 Cu of the surface; 2 of its H are each bonded to 1 Cu of the surface; 1 of its Cl is bonded to 1 Cu of the surface.", "bonds_to_the_surface": {"adsorbate Si (which had bonds to 2 Cl and 2 H) to surface Cu": {"ang": [2.37, 2.37, 2.48, 2.6], "bond_index_ICOBI": [0.19, 0.19, 0.24, 0.13]}, "adsorbate H (which had bonds to 1 Si) to surface Cu": {"ang": [1.6, 1.6], "bond_index_ICOBI": [0.14, 0.15]}, "adsorbate Cl (which had bonds to 1 Si) to surface Cu": {"ang": [2.44], "bond_index_ICOBI": [0.12]}}, "height_of_its_lowest_Si_over_the_outermost_Cu_ang": 1.71, "its_most_changed_bonds_free_and_adsorbed_ang": {"Si–H": [[1.473, 1.711], [1.473, 1.71]], "Si–Cl": [[2.04, 2.18], [2.04, 2.073]]}, "largest_move_in_the_slab_but_for_H_ang": {"Cu": 0.16}, "shortest_distance_to_its_periodic_images_ang": 7.54}, "parts_of_the_energy_eV": {"straining_the_slab": 0.11, "straining_the_adsorbate": 2.63, "joining_the_two_in_those_shapes": -3.76}, "rVV10's_term_within_the_whole_eV": -0.42, "bader_charges_e": {"net_on_the_adsorbate's_atoms": -0.4, "at_its_closest_bonds_before_and_after": {"adsorbate H (which had bonds to 1 Si)": [-0.68, -0.5], "adsorbate Cl (which had bonds to 1 Si)": [-0.78, -0.71], "adsorbate Si (which had bonds to 2 Cl and 2 H)": [2.91, 2.06], "surface Cu": [-0.02, 0.07]}}, "dipole_of_the_free_adsorbate_debye": 1.12, "work_function_clean_and_covered_eV": [4.66, 4.95], "d_band_centre_of_the_clean_site_from_the_fermi_level_eV": {"Cu": -2.5}, "vibrations": {"about": "Harmonic and unscaled. The slab is fixed but for atoms bonded to the adsorbate (unless 6.5 or more times as heavy as their partner), so some modes are partly the slab's. The zero-point change is with all of it fixed. The adsorbed list has only modes with over 12% of their kinetic energy on the adsorbate. Modes against the surface are rough, and those under 100 cm⁻¹ aren't listed.", "free_per_cm": [2277, 2264, 956, 874, 713, 596, 584, 522, 186], "adsorbed_per_cm": [1517, 1515, 1002, 953, 619, 616, 515, 382, 246, 237, 183, 155, 150, 126, 102], "change_of_zero_point_energy_on_adsorption_eV": -0.06}, "structure": {"about": "In Å, from the slab's nearest atom, with z along the outward normal.", "cell_ang": [[10.07, 0.0, 0.0], [0.0, 10.07, 0.0], [0.0, 0.0, 26.0]], "adsorbate": ["Si -1.26 1.19 1.61", "H 0.02 0.06 1.60", "H -2.40 2.47 1.60", "Cl 0.18 2.63 2.40", "Cl -2.17 0.28 3.24"], "nearest_atoms_of_the_slab": ["Cu 0.00 0.00 0.00", "Cu -2.46 2.46 0.00", "Cu 0.16 2.61 -0.04", "Cu -2.52 -0.06 -0.11", "Cu -2.46 5.01 -0.11", "Cu 2.55 -0.01 -0.11", "Cu 0.06 -2.51 -0.11", "Cu -4.96 2.51 -0.11", "Cu -1.19 1.27 -1.81", "Cu 2.64 2.52 -0.12", "Cu 0.06 5.09 -0.12", "Cu -1.19 3.76 -1.82", "Cu 1.30 1.26 -1.82", "Cu 1.29 -1.24 -1.82", "Cu -3.69 3.74 -1.82", "Cu -1.20 -1.26 -1.85", "Cu -3.72 1.25 -1.85"]}}, "as_the_other_functionals_relaxed_it": {"rev-vdW-DF2": {"lattice_longer_by_percent": 1.3, "bond_from_its_Si_to_Cu_ang": 2.41}, "vdW-DF2": {"lattice_longer_by_percent": 5.4, "binding": "No atom of it is within bonding distance of the surface, and it has no ordinary hydrogen bond.", "distance_from_its_Cl_to_Cu_ang": 3.38}}, "orbital_levels_from_the_vacuum_eV": {"about": "An empty level within 1.2 eV of the vacuum is left out.", "r²SCAN+rVV10": {"free_adsorbate": {"highest_filled": -8.08}}}, "runs_below": "They are those on the slab with its adsorbate, and any that ran out of memory. The references' had like inputs, and are left out with their warnings. The first steps were stopped after six on purpose, which the DFT code can call a failure.", "run_times": ["relaxations with a learned potential, and not DFT (69 atoms): 14 s on one shared H100.", "search for poses with the learned potential PET-MAD-S 1.6.0 and D3 (69 atoms): 530 s on 16 vCPUs (Intel Xeon).", "r²SCAN+rVV10 first steps from several poses in the DFT code, 3 runs (69 atoms): 279 to 807 s each on 8 vCPUs (AMD EPYC).", "r²SCAN+rVV10 relaxation, 2 runs (69 atoms): 263 to 285 s each on 8 vCPUs (AMD EPYC).", "r²SCAN+rVV10 forces at displaced structures, for vibrations, in the DFT code, 2 runs (69 atoms): 3,179 to 3,219 s each on 8 vCPUs (AMD EPYC).", "r²SCAN+rVV10 single point, 2 runs (69 atoms): 157 to 367 s each on 16 vCPUs (AMD EPYC).", "rev-vdW-DF2 relaxation, 2 runs (69 atoms): 107 to 181 s each on 8 vCPUs (AMD EPYC, Intel Xeon).", "rev-vdW-DF2 single point, 2 runs (69 atoms): 103 to 115 s each on 16 vCPUs (AMD EPYC).", "vdW-DF2 relaxation, 2 runs (69 atoms): 243 to 719 s each on 8 vCPUs (AMD EPYC).", "vdW-DF2 single point, 2 runs (69 atoms): 77 to 90 s each on 16 vCPUs (AMD EPYC)."]}